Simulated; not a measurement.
{"formula": "Zr4PdAg", "space_group": "Cmmm", "property": "relaxed structure and formation energy", "method": {"name": "r²SCAN", "program": "dft", "known_error": "On alloys and other crystals with few anions or none in our tests, it missed measured formation enthalpies by 0.05 eV per atom and volumes by 1.5% on average. Its competing phases and elements may have used any of our builds. Put on one zero, their energies agreed within 0.13 meV per atom in nine of ten, but about one magnetic run in fifty ended in another state."}, "notes": ["A learned potential took the relaxation's first steps, and DFT finished it. No distortion of lower symmetry was looked for, except any that an order of spins or orbitals brings, so the crystal may be unstable against one.", "The hull is built from a list of measured and predicted phases of these elements, in the same method. Most of those were relaxed by a learned potential and then loosely by DFT, which in a few left the potential's cell as it was.", "In our tests the cohesive energies of 22 transition metals missed by 0.4 eV per atom on average, and a compound carries its elements' errors in proportion.", "The states at the Fermi level are averaged over about 0.1 eV.", "A label such as Zr1 counts that element's sites, in the structure's order.", "The formation energy is relative to ω-Zr (lower in r²SCAN than its usual form), fcc Pd (ferromagnetic in r²SCAN, unlike the real metal; the moments lower that metal by about 10 meV per Pd atom) and fcc Ag."], "caution": "Some of these results are doubtful; see the notes after them.", "structure": {"cell": {"a": 4.586, "b": 11.774, "c": 4.591}, "sites": [["Zr", "4i", 0, 0.3407, 0], ["Zr", "4j", 0, 0.1606, 0.5], ["Pd", "2a", 0, 0, 0], ["Ag", "2c", 0.5, 0, 0.5]], "relaxed_in": "r²SCAN", "before_relaxation": {"source": "a calculated one from the Open Quantum Materials Database", "space_group": "Cmmm", "cell": {"a": 4.631, "b": 11.58, "c": 4.634}, "sites": [["Zr", "4i", 0, 0.3402, 0], ["Zr", "4j", 0, 0.1607, 0.5], ["Pd", "2a", 0, 0, 0], ["Ag", "2c", 0.5, 0, 0.5]]}}, "values": {"formation_energy_eV_per_atom": -0.286, "energy_above_hull_meV_per_atom": 12, "cohesive_energy_eV_per_atom": 5.24, "band_gap_eV": 0.0, "states_at_fermi_level_per_eV_per_atom": 0.4, "unenhanced_sommerfeld_coefficient_mJ_per_K2_per_mol_of_atoms": 0.94, "density_g_per_cm3": 7.76, "volume_Å3_per_atom": 20.66, "magnetic_order": "none", "dimensions_of_bonding": 3, "is_polar": false, "nearest_neighbours_Å": {"Zr–Ag": 2.96, "Zr–Pd": 2.96}, "neighbours": {"Zr1": "2 Pd at 2.96 Å, 2 Ag at 2.96 Å and 9 Zr (4 at 3.13, 4 at 3.24 and 1 at 3.75 Å)", "Zr2": "2 Ag at 2.97 Å, 2 Pd at 2.97 Å and 9 Zr (8 at 3.11 to 3.24 and 1 at 3.78 Å)", "Pd": "8 Zr (4 at 2.96 and 4 at 2.97 Å) and 4 Ag at 3.24 Å [cuboctahedron]", "Ag": "8 Zr (4 at 2.96 and 4 at 2.97 Å) and 4 Pd at 3.24 Å [cuboctahedron]"}, "lowest_mixture_of_other_formulas": [{"formula": "Zr8Pd3Ag", "space_group": "P4/mmm", "share_of_atoms": 0.667, "formation_energy_eV_per_atom": -0.393, "structure_is_from": "the Materials Project"}, {"formula": "Zr2Ag", "space_group": "I4/mmm", "share_of_atoms": 0.333, "formation_energy_eV_per_atom": -0.097, "structure_is_from": "the Materials Project"}], "energy_above_that_mixture_meV_per_atom": 9}, "notes_on_the_results": {"notes": ["The crystal lies 12 meV per atom above another structure of this formula, one from OQMD in space group P4/mmm. That structure has a formation energy of −0.298 eV per atom and 20.7 Å³ per atom, and is listed with 6 atoms in its primitive cell. On its own mesh of k-points, that structure's gap is zero in r²SCAN.", "No lower state came from starting with parallel spins."]}, "run_times": {"relaxation_and_ground_state": ["The learned potential PET-MAD, first guess at the structure, which DFT may not use (6 atoms): 8 s on 4 vCPUs (AMD EPYC).", "r²SCAN single point, 5 runs (6 atoms): from 7 s (270 k-points, light settings) to 14 s (864 k-points) on 4 vCPUs (AMD EPYC), summing to 58 s.", "r²SCAN relaxation (6 atoms, 288 k-points, 8 steps): 30 s on 4 vCPUs (AMD EPYC).", "r²SCAN single point with band energies (6 atoms, 420 k-points, bands at 268 k-points): 9 s on 16 vCPUs (AMD EPYC).", "Together these used 8.8 vCPU-minutes."]}}